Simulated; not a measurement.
{"formula": "YFe2B2", "space_group": "P-1", "property": "orbital make-up of the electronic states", "method": {"name": "r²SCAN, with Löwdin's projections of the states", "program": "our DFT code", "known_error": "In our tests on 61 crystals, our DFT code and VASP agreed within 0.05 eV on a centre and 1 point on a share nine times in ten, but another choice of orbitals often changes a share by 10 to 60% of itself, and typically moves a centre by 0.1 eV, or by 0.3 for an early metal's d and 0.7 for a metal's p."}, "notes": ["Our DFT code projects the states on free atoms' orbitals, made orthogonal by Löwdin's method, and our own script averages over energy, so counts and shares are approximate.", "A shell's centre is the mean energy of the middle 80% of its filled states, over all its element's atoms, and its marks are the means around their 10% and 90% points. Its count includes its share of the bonds, so a formally empty shell has one too.", "Energies are from the Fermi level, and states are counted down to −12 eV, or −17 for Y 4d and B 2p. A shell may have gaps between its marks, so its centre is a mean and needn't be a level. Weight in a distant band can pull a mark far out, and the centre too.", "Densities of states are of both spins, and are converged to about 5%, except beside narrow peaks and in dips. Those at the Fermi level are averaged over about 0.1 eV, so beside a steep edge they take in its tail.", "The rest of the states lies in shells that aren't named, such as most elements' outer s, or in no orbital, as between the atoms. Most metals' empty p shells aren't projected on, so their neighbours' counts and shares take in part of that weight.", "The d shell of Y is wide enough to take in part of the neighbours' states, so its weight in the filled states and at the Fermi level can be too high.", "The remaining notes are on the crystal's structure and ground state.", "r²SCAN puts the magnetic metals Cr, Fe and Co too low in energy beside many of their compounds, so one that has been made can seem unstable, most of all where that element is among its competing phases.", "r²SCAN can give a metal moments that are too large, or that the real one lacks, and can choose the wrong order."], "caution": "The crystal's structure or ground state is in some doubt; see the notes after the results.", "values": {"filled_shells": {"Y 4d": {"electrons_per_atom": 2.1, "centre_eV": -2.64, "lower_mark_eV": -7.3, "upper_mark_eV": -0.5}, "Fe 3d": {"electrons_per_atom": 6.7, "centre_eV": -2.54, "lower_mark_eV": -4.7, "upper_mark_eV": -0.8}, "B 2p": {"electrons_per_atom": 2.7, "centre_eV": -3.58, "lower_mark_eV": -6.9, "upper_mark_eV": -1.0}}, "states_at_the_fermi_level_per_eV_per_atom": 0.49, "mean_states_per_eV_per_atom_in_ranges_from_the_fermi_level": {"−1.5 to 0 eV": 0.73, "−0.3 to 0 eV": 0.48, "0 to 0.3 eV": 0.46, "0 to 1.5 eV": 0.5}, "shares_at_the_fermi_level_percent": {"Fe 3d": 56, "Y 4d": 20, "B 2p": 17, "the rest": 7}, "states_at_the_fermi_level_per_eV_per_atom_of_its_element": {"Y 4d": 0.49, "Fe 3d": 0.69, "B 2p": 0.21}}, "structure": {"cell": {"a": 4.833, "b": 5.19, "c": 5.886, "alpha": 101.65, "beta": 104.94, "gamma": 112.27}, "sites": [["Y", "2i", 0.1572, 0.4256, 0.2711], ["Fe", "2i", 0.1551, 0.1665, 0.7414], ["Fe", "2i", 0.4261, 0.0041, 0.1722], ["B", "2i", 0.3204, 0.0116, 0.4873], ["B", "2i", 0.4246, 0.616, 0.9451]], "relaxed_in": "r²SCAN", "starting_structure": "a guess, made by putting other elements into another crystal's structure, and relaxing or resizing it with learned potentials"}, "ground_state": {"method": "r²SCAN", "program": "our DFT code", "energy_above_hull_meV_per_atom": 61, "magnetic_order": "antiferromagnetic"}, "notes_on_the_results": {"notes": ["Within 1.5 eV of the Fermi level the density of states, per eV and atom and averaged over about 0.1 eV, is highest (1.03) at −1.15 eV. Within 1.5 eV of the Fermi level it is lowest (0.39) at +0.45 eV.", "The remaining notes are on the crystal's structure and ground state.", "The crystal's relaxation began in space group C2/c with 10 atoms in the primitive cell, and didn't keep that symmetry.", "Another structure of this formula, a measured one (COD 1510693) in space group I4/mmm, lies 13 meV per atom below the crystal.", "Against the structure on which the magnetic orders were first compared, the lowest one's relaxation strains the crystal by up to 5.8% and shifts atoms by up to 0.33 Å."]}, "run_times": {"this_property": ["Our DFT code, r²SCAN single point with density of states (20 atoms, 240 k-points, 1,232-point k-mesh for the density of states, spin-polarised): 2.1 min on 16 vCPUs (AMD EPYC)."]}}